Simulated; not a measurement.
{"formula": "Na2Cd3Br8", "space_group": "C2/m", "property": "band gap", "method": {"name": "HSE06, without phonons or spin–orbit coupling, but for the values that name the coupling", "program": "dft"}, "notes": ["The change that spin–orbit coupling makes to the gap is from HSE06 made self-consistent with it.", "Coordinates of k are in the reciprocal axes of the conventional cell."], "caution": "The crystal's structure or ground state is in some doubt; see the notes after the results.", "values": {"band_gap_eV": 4.02, "gap_type": "indirect", "valence_top_at": "zone-boundary point k = (1, 0, 0)", "conduction_bottom_at": "Γ", "least_direct_gap_eV": 4.08, "least_direct_gap_at": "Γ", "band_gap_with_spin_orbit_eV": 3.88, "least_direct_gap_with_spin_orbit_eV": 3.97}, "structure": {"cell": {"a": 13.271, "b": 8.131, "c": 6.944, "beta": 91.53}, "sites": [["Na", "4i", 0.2743, 0, 0.9815], ["Cd", "2a", 0, 0, 0], ["Cd", "4h", 0, 0.2572, 0.5], ["Br", "4i", 0.117, 0, 0.3379], ["Br", "4i", 0.3784, 0, 0.6312], ["Br", "8j", 0.1208, 0.2348, 0.8344]], "relaxed_in": "r²SCAN+rVV10", "starting_structure": "a calculated one from the Alexandria database"}, "ground_state": {"method": "r²SCAN+rVV10", "program": "dft", "energy_above_hull_meV_per_atom": 30, "band_gap_eV": 3.39, "magnetic_order": "none"}, "notes_on_the_results": {"notes": ["The remaining notes are on the crystal's structure and ground state.", "The crystal's relaxation moved far from the starting structure."], "on_the_method": {"known_error": "In our tests on ten ionic halides to which it gave 4 to 6 eV, HSE06 was 1.1 to 2.6 eV narrower than the measured band gap."}}, "run_times": {"this_property": ["HSE06 single point with band energies, 2 runs (13 atoms): 26 s (12 k-points, bands at 4 k-points) and 28 s (18 k-points, bands at 5 k-points) on 16 vCPUs (Intel Xeon).", "r²SCAN+SOC single point with band energies (13 atoms, 18 k-points, with a search for the band edges over many further k-points): 16 s on 16 vCPUs (Intel Xeon).", "HSE06+SOC single point (13 atoms, 12 k-points): 1.8 min on 16 vCPUs (Intel Xeon).", "r²SCAN single point, 2 runs (13 atoms): 13 s (30 k-points) and 42 s (96 k-points) on 4 vCPUs (Intel Xeon).", "r²SCAN single point with band energies (13 atoms, 30 k-points, bands at 65 k-points): 19 s on 16 vCPUs (Intel Xeon).", "r²SCAN single point with band energies (13 atoms, 30 k-points, bands at 10 k-points): 16 s on 4 vCPUs (Intel Xeon).", "Together these used 57 vCPU-minutes."]}}